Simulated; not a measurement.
{"formula": "Tl3TcF7", "space_group": "Cm", "property": "effective masses", "method": {"name": "r²SCAN+rVV10 without spin–orbit coupling or phonons, as the bare bands' conductivity masses, averaged over each edge's carriers at 300 K", "program": "The DFT code and BoltzTraP2 26.3.1"}, "notes": ["A carrier's mass is the harmonic mean over directions.", "The distance to the next band is the least at one k-point, among the states within 0.1 eV of the edge.", "Spin–orbit coupling on its heavy atoms can change the masses markedly.", "The moments are held in their order, which a real crystal may have lost at 300 K. Another order, even of nearly the same energy, can halve or double a heavy mass.", "The remaining notes are on the crystal's structure and ground state.", "Without a U, the gap in r²SCAN+rVV10 of a compound with moments on an open d shell can be several times too narrow.", "r²SCAN+rVV10 can choose the wrong magnetic order, or give one to a crystal that really has none."], "caution": "Some of these results are doubtful; see the notes after them.", "structure": {"cell": {"a": 8.418, "b": 8.11, "c": 6.884, "beta": 118.25}, "sites": [["Tl", "2a", 0, 0, 0], ["Tl", "4b", 0.0006, 0.2523, 0.5341], ["Tc", "2a", 0.5046, 0, 0.0552], ["F", "2a", 0.0357, 0, 0.36], ["F", "2a", 0.3638, 0, 0.214], ["F", "2a", 0.65, 0, 0.9067], ["F", "4b", 0.1523, 0.3271, 0.2563], ["F", "4b", 0.3507, 0.1706, 0.8594]], "relaxed_in": "r²SCAN+rVV10", "starting_structure": "a calculated one from the Alexandria database"}, "values": {"electron_mass_mₑ": 29, "electron_masses_by_direction_mₑ": {"at 2° from c": 26, "at 2° from the normal to the bc plane": 29, "along b": 33}, "electron_density_of_states_mass_mₑ": 16, "effective_density_of_conduction_states_at_300_K_per_cm3": 1.6e+21, "distance_to_the_next_conduction_band_of_its_spin_eV": 0.0, "hole_mass_mₑ": 8.1, "hole_masses_by_direction_mₑ": {"along b": 6.6, "at 4° from the normal to the ab plane": 6.9, "at 4° from a": 14}, "hole_density_of_states_mass_mₑ": 7.6, "effective_density_of_valence_states_at_300_K_per_cm3": 5.3e+20, "distance_to_the_next_valence_band_of_its_spin_eV": 0.01}, "ground_state": {"method": "r²SCAN+rVV10", "program": "dft", "energy_above_hull_meV_per_atom": 35, "magnetic_order": "antiferromagnetic"}, "notes_on_the_results": {"notes": ["The magnetic cell is twice as large as the crystal's primitive cell. That folds the bands, so the next band can be the same one, brought from another wavevector."], "on_the_method": {"known_error": "We have no test on magnets or on bands as narrow as its electrons' and holes', whose masses depend strongly on the functional, and whose real carriers often hop as small polarons."}}, "run_times": {"this_property": ["r²SCAN+rVV10 single point with band energies, 5 runs (22 atoms, 96 k-points, spin-polarised): from 29 s (bands at 43 k-points) to 3.1 min (bands at 320 k-points) on 16 vCPUs (Intel Xeon), summing to 9.8 min.", "BoltzTraP2, band interpolation and Boltzmann transport (22 atoms, 12 bands, 335 irreducible k-points): 7 s on 4 vCPUs (AMD EPYC).", "Together these used 2.6 vCPU-hours."]}}